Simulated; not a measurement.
{"formula": "Sn3(AsO4)F3", "space_group": "R3", "property": "refractive index and optical absorption", "method": {"name": "r²SCAN by independent particles, moved to HSE06's gap, without excitons, local fields, phonons or spin–orbit coupling", "program": "dft", "known_error": "In our tests on 54 crystals with direct gaps over 1.2 eV, it missed the refractive index measured below the gap by 3% on average, while Abbe numbers were about a quarter too high, and absorption near the edge was often only half the measured."}, "notes": ["Coordinates of k are in the reciprocal axes of the conventional cell.", "The remaining notes are on the crystal's structure and ground state.", "The gap in r²SCAN is typically 20 to 30% too narrow, by our tests."], "caution": "Some of these results are doubtful; see the notes after them.", "values": {"refractive_index_at_long_wavelengths": 1.86, "electronic_permittivity": 3.47, "refractive_index_at_589_nm": 1.92, "refractive_index_at_589_nm_by_polarisation": {"across c": 1.91, "along c": 1.93}, "birefringence_at_long_wavelengths": 0.015, "birefringence_at_589_nm": 0.013, "abbe_number": 21, "onset_of_direct_absorption_at_1_per_μm_eV": 4.69, "onset_above_band_gap_eV": 0.04, "onset_of_direct_absorption_at_10_per_μm_eV": 4.92, "direct_absorption_at_589_nm_per_μm": 0, "efficiency_of_an_ideal_solar_cell_0.5_μm_thick_by_direct_absorption_percent": 0.0}, "structure": {"cell": {"a": 12.159, "c": 4.744}, "sites": [["Sn", "9b", 0.0938, 0.5454, 0], ["As", "3a", 0, 0, 0.8371], ["O", "3a", 0, 0, 0.4778], ["O", "9b", 0.0544, 0.1515, 0.9385], ["F", "9b", 0.1295, 0.3977, 0.0729]], "relaxed_in": "r²SCAN", "starting_structure": "a calculated one from the Alexandria database"}, "ground_state": {"method": "r²SCAN", "program": "dft", "energy_above_hull_meV_per_atom": 163, "magnetic_order": "none"}, "notes_on_the_results": {"notes": ["Every transition is moved up by 0.62 eV, which makes the least direct gap 4.69 eV, as in HSE06. The band gap in HSE06 is 4.65 eV, and without phonons nothing is absorbed between the two.", "The transition across r²SCAN's least direct gap, at a point near k = (0.35, 0.55, 0.44), is weak: its Kane energy 2|p|²/m is 0.83 eV, as a mean over polarisations (0.93 across c and 0.63 along c). The first transition at that point whose mean Kane energy is 1 eV or more lies 0.73 eV higher.", "Up to 12 eV, the mean ε₂, smoothed by 0.1 eV, has peaks of 6.1 at 5.7 eV and 4.5 at 7.3 eV.", "Spin–orbit coupling, which is left out, narrows the least direct gap by 0.06 eV, and may move the onsets by as much.", "The onsets share the error of HSE06's gap. In our tests on crystals other than halides to which it gave 4 to 6 eV, HSE06 missed 14 measured band gaps by 0.4 eV on average, nearly always too narrow, and 28 edges of absorption by as much, either way."]}, "run_times": {"this_property": ["HSE06 single point with band energies (11 atoms, 32 k-points, bands at 4 k-points): 25 s on 16 vCPUs (AMD EPYC).", "r²SCAN single point with independent-particle optics (11 atoms, 112 k-points, 92 bands, k·p interpolation between the k-points): 41 s on 4 vCPUs (AMD EPYC).", "r²SCAN single point with independent-particle optics (11 atoms, 112 k-points, 1 k-point for the optics, 22 empty bands): 19 s on 4 vCPUs (AMD EPYC).", "Together these used 11 vCPU-minutes."]}}